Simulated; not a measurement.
{"property": "core-level binding energies and their shifts (XPS)", "surface": "bare Ru(0001)", "species": "N2O (nitrous oxide), after a reaction on the surface. It is split into N2 (bonded to the surface's Ru) and O (bonded to the surface's Ru). Within the adsorbate 1 N–O bond opened.", "structure_from": "r²SCAN+rVV10 in our DFT code relaxed it, after a search with a learned potential. That search was for the whole adsorbate and met this product on the way, so other products may lie lower, and the barrier to it wasn't calculated. In that functional it lies at -4.36 eV from the clean slab and the free adsorbate.", "series": ["Core levels of the products of the adsorption of oxidants on bare Ru(0001), changing the oxidant", "Core levels of the products of the adsorption of N2O on the close-packed faces of bare metals, changing the metal", "Core levels of the products of the adsorption of N2O on the metals, nitrides and oxides that meet in selective deposition, changing the surface", "Core levels of the products of the adsorption of N2O on Ru(0001), changing how the surface is ended"], "slab": "The slab was cut from the bulk crystal, with 4 atomic layers. The lowest 2 are held at the bulk's places. Here its cell has 64 Ru, 2 N and O in all, on 1.01 nm², which makes 0.99 of the added species per nm².", "definition": "A binding energy is the energy that takes one electron out of that atom's core shell, with the other electrons relaxed and the nuclei held, as in the main line of an X-ray photoelectron spectrum (XPS). It counts from the Fermi level. For a shift from a gas, the clean face's work function is added. A shift is this line less the other, so that a positive one is a higher binding energy. Its initial-state part is the change in the depth of the shell's Kohn–Sham level without a hole, and its final-state part is the rest, which is negative where the hole is better screened. Satellites, multiplets and vibrations are left out.", "method": "Plane-wave PAW DFT in VASP 6.6.1, in r²SCAN, RPBE and PBEsol, all on that one structure, with a cutoff of 450 eV, real-space projectors, Gaussian smearing of 0.15 eV, a shifted 3×3 mesh, and the Coulomb kernel cut off across the vacuum. The PAW files are Ru, N_GW and O. Each energy is the difference of two self-consistent total energies, with and without the hole (ΔSCF). The hole is spherical and has no spin, and the rest of the core is frozen. The runs have no spin. The electron goes to the Fermi level. Our own classical correction, for a charge and its mirror image with the calculated dipole, takes out the repulsion of the hole's periodic images. Charges are Bader's, from critic2, and count the hole's own. They're only a rough guide to a shift, since a hole makes its atom's basin swell, and the border between two atoms of one element moves easily. So a species' gain of Bader electrons overstates what the hole draws from the slab, most of all where its atom is bonded to the surface. A bond here is a distance within about 0.4 Å of the sum of two covalent radii.", "scale": "The calculation gives only differences, so each functional is made to match one measured line of each element, which no shift depends on: O 1s at 539.9 eV in H2O gas (as given by Ozaki et al., 2016); N 1s at 405.52 eV in NH3 gas (as given by Jana and Herbert, 2023); Ru 3d5/2 at 280 eV from the Fermi level in ruthenium (as given by the X-Ray Data Booklet).", "known_errors": "Our lab check was on faces of metals, clean and with atoms or small molecules. r²SCAN missed 19 measured shifts of the substrate's own top atoms by 0.07 eV on average, or 20% of their mean size (RPBE by 0.06 eV and PBEsol by 0.06 eV), and by 0.1 at most, and had the right sign in 15 of the 15 of 0.2 eV or more. It missed 34 binding energies by 0.20 eV on average, or 0.05% (RPBE by 0.26 eV and PBEsol by 0.27 eV), and by 0.7 at most. In a change of those from one species or surface to another it missed by 0.29 eV, or 23% of the changes' mean size. That met our own marks. On the molecules by which we chose the PAW files, r²SCAN's shifts differed on average from those of all-electron PySCF, whose whole core relaxes, by 0.03 eV for O (2%; 8 molecules; 0.05 eV in the final-state part alone), 0.04 eV for N (1%; 8 molecules; 0.02 eV in the final-state part alone) and 0.34 eV for Ru (5%; 3 molecules; 0.07 eV in the final-state part alone). In tests on Al, Cu or Ru, a line moved by 0.02 eV on average and 0.07 at most with the holes twice as far apart, at the same coverage (6 holes, in PBEsol); by 0.01 eV on average and 0.02 at most with a finer k-mesh (6 holes, in PBEsol); by 0.04 eV on average and 0.14 at most with a cutoff of 600 eV and exact projectors (6 holes, in r²SCAN). At the top of a tall species the holes' distance moved one by 0.11 eV. No thicker slab of a metal was tested. No shift of a surface species from a free molecule was checked against measurements, and such a one also has the error of the face's vacuum level. The lines are for this coverage, and include the field of the species in the other cells. In three PBEsol tests outside metals, a quarter of the coverage moved a line by 0.14 to 0.37 eV, or 14 to 27% of the species' change to the vacuum level. A line also depends on its structure: bonds 0.02 Å shorter moved one molecule's Hf 4f by 0.22 eV.", "substrate": {"about": "Its own lines are of a hole in a supercell of 96 atoms of the bulk crystal, at the slab's calculated lattice. The scales' crystals have lattices of their own, so even a pure metal's line can differ a little from the one that sets its scale.", "binding_energy_eV": {"Ru 3d5/2": {"r²SCAN": 279.99, "RPBE": 280.0, "PBEsol": 279.99}}, "clean_face's_work_function_eV": {"r²SCAN": 5.05, "RPBE": 4.87, "PBEsol": 5.17}, "work_function_with_the_species_in_r²SCAN_eV": 5.13}, "lines": [{"line": "O 1s", "atom": "O1", "which_is": "O, bonded to 3 Ru of the surface", "atoms_like_it_with_itself": 1, "bond_lengths_ang": {"surface Ru": [1.98, 1.99, 1.99]}, "height_over_the_clean_face's_outermost_heavy_atom_ang": 1.2, "binding_energy_eV": {"r²SCAN": 530.34, "RPBE": 530.45, "PBEsol": 530.66}, "shifts": [{"from": "free N2O's O bonded to N", "eV": {"r²SCAN": -6.41, "RPBE": -6.33, "PBEsol": -5.99}, "initial-state_part_in_r²SCAN_eV": -0.83, "final-state_part_in_r²SCAN_eV": -5.58}], "in_r²SCAN": {"bader_charge_without_and_with_the_hole_e": [-0.86, -0.64], "species'_gain_of_bader_electrons_with_the_hole": 0.79, "correction_for_the_hole's_images_already_included_eV": 0.0}}, {"line": "N 1s", "atom": "N2", "which_is": "N in N2, bonded to N, and to Ru of the surface", "atoms_like_it_with_itself": 1, "bond_lengths_ang": {"N": [1.11], "surface Ru": [1.98]}, "height_over_the_clean_face's_outermost_heavy_atom_ang": 2.1, "binding_energy_eV": {"r²SCAN": 400.35, "RPBE": 400.14, "PBEsol": 400.31}, "shifts": [{"from": "free N2O's N bonded to N", "eV": {"r²SCAN": -3.12, "RPBE": -3.26, "PBEsol": -2.98}, "initial-state_part_in_r²SCAN_eV": 1.24, "final-state_part_in_r²SCAN_eV": -4.36}], "in_r²SCAN": {"bader_charge_without_and_with_the_hole_e": [-0.56, -0.81], "species'_gain_of_bader_electrons_with_the_hole": 0.92, "correction_for_the_hole's_images_already_included_eV": 0.0}}, {"line": "N 1s", "atom": "N3", "which_is": "N in N2, bonded to N", "atoms_like_it_with_itself": 1, "bond_lengths_ang": {"N": [1.11]}, "height_over_the_clean_face's_outermost_heavy_atom_ang": 3.2, "binding_energy_eV": {"r²SCAN": 398.7, "RPBE": 398.57, "PBEsol": 398.69}, "shifts": [{"from": "free N2O's N bonded to N", "eV": {"r²SCAN": -4.77, "RPBE": -4.83, "PBEsol": -4.61}, "initial-state_part_in_r²SCAN_eV": 0.22, "final-state_part_in_r²SCAN_eV": -4.99}], "in_r²SCAN": {"bader_charge_without_and_with_the_hole_e": [0.34, -0.65], "species'_gain_of_bader_electrons_with_the_hole": 1.0, "correction_for_the_hole's_images_already_included_eV": 0.0}}, {"line": "Ru 3d5/2", "atom": "Ru4", "which_is": "surface Ru bonded to 9 Ru, and to O of the species", "atoms_like_it_with_itself": 3, "bond_lengths_ang": {"Ru": "2.58 to 2.87", "species O": [1.99]}, "height_over_the_clean_face's_outermost_heavy_atom_ang": 0.1, "binding_energy_eV": {"r²SCAN": 279.98, "RPBE": 279.96, "PBEsol": 279.97}, "shifts": [{"from": "the substrate's own line", "eV": {"r²SCAN": -0.02, "RPBE": -0.03, "PBEsol": -0.02}, "initial-state_part_in_r²SCAN_eV": 0.06, "final-state_part_in_r²SCAN_eV": -0.08}], "in_r²SCAN": {"bader_charge_without_and_with_the_hole_e": [0.21, -0.09], "correction_for_the_hole's_images_already_included_eV": 0.0}}, {"line": "Ru 3d5/2", "atom": "Ru5", "which_is": "surface Ru bonded to 9 Ru, and to N of the species", "atoms_like_it_with_itself": 1, "bond_lengths_ang": {"Ru": "2.63 to 2.76", "species N": [1.98]}, "height_over_the_clean_face's_outermost_heavy_atom_ang": 0.1, "binding_energy_eV": {"r²SCAN": 279.94, "RPBE": 279.94, "PBEsol": 279.95}, "shifts": [{"from": "the substrate's own line", "eV": {"r²SCAN": -0.05, "RPBE": -0.05, "PBEsol": -0.05}, "initial-state_part_in_r²SCAN_eV": -0.11, "final-state_part_in_r²SCAN_eV": 0.06}], "in_r²SCAN": {"bader_charge_without_and_with_the_hole_e": [0.12, -0.16], "correction_for_the_hole's_images_already_included_eV": 0.0}}], "agreement_of_the_functionals": {"shifts_whose_sign_they_agree_on": 3, "shifts_whose_sign_they_disagree_on": 0, "other_shifts_within_0.1_eV_of_zero_in_one_or_more": 2, "their_mean_span": "0.19 eV, or 7% of the shifts' mean size"}, "clean_face's_top_atoms'_binding_energies_in_r²SCAN_eV": ["Ru bonded to 9 Ru, 0.0 Å deep: 279.65", "Ru bonded to 12 Ru, 2.0 Å deep: 280.16"], "structure": {"about": "In Å, with z along the outward normal. The atoms with lines are numbered, and the rest of the species and the slab's nearest atoms follow.", "cell_ang": [[10.788, 0.0, 0.0], [-5.394, 9.343, 0.0], [0.0, 0.0, 20.0]], "atoms": ["O1 0.00 0.00 0.00", "N2 2.73 -3.16 0.92", "N3 2.75 -3.18 2.03", "Ru4 -1.43 -0.83 -1.10", "Ru5 2.69 -3.11 -1.05", "Ru 1.42 -0.80 -1.11", "Ru 0.00 1.65 -1.10", "Ru -2.68 -0.02 -3.20", "Ru -1.34 -2.33 -3.20", "Ru -4.02 -0.79 -1.16", "Ru -2.68 -3.10 -1.16", "Ru 1.36 -2.33 -3.20", "Ru 2.71 -4.68 -3.22", "Ru 4.06 -2.34 -3.22", "Ru 4.03 -0.76 -1.17", "Ru -0.01 -3.18 -1.18", "Ru 0.02 -0.01 -3.25", "Ru 1.35 -5.48 -1.17", "Ru 5.43 -3.12 -1.17", "Ru -2.73 1.58 -1.18", "Ru 4.07 -5.50 -1.17", "Ru 2.75 1.58 -1.18"]}, "run_times": ["the ground state of a slab in VASP, in PBEsol and then RPBE and then r²SCAN (67 atoms): 1,283 s on 16 vCPUs (Intel Xeon).", "a core hole of a slab in VASP, in PBEsol and then RPBE and then r²SCAN, 5 runs (67 atoms): 1,302 to 1,511 s each on 16 vCPUs (AMD EPYC, Intel Xeon)."]}